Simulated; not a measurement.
{"formula": "Ba3PdCu", "space_group": "P2_1/m", "property": "optical response and colour of a metal", "method": {"name": "r²SCAN", "program": "dft", "known_error": "In our tests on 21 metals, its reflectance near 633 nm missed the measured one by 4 percentage points in the median, but by 19 to 28 in copper, TiN and AuAl₂, and in an earlier test by 38 in VN."}, "notes": ["The spectrum is that of independent particles, without local fields or spin–orbit coupling. The free electrons' damping isn't calculated, but taken as 0.1 eV. The transitions between bands are smeared by 0.1 eV, and their lifetimes, which would smooth peaks and dips, are left out.", "A reflectance is a flat surface's at normal incidence, and the colour is that of its mirror reflection in daylight. They and ε are means over polarisations. The film is free-standing and has that mean ε, and the sunlight is AM1.5G. The sphere is far smaller than the wavelength, and a value for a range is a mean over photon energy. The dip is the lowest clear local minimum from 390 to 750 nm, and its place is only rough.", "r²SCAN puts the filled d bands of Cu too high, so any transitions from them begin too low, in a true metal by some tenths of an eV.", "The lowest plasmon is taken as the first energy at which ε₁ rises through zero with an ε₂ under 2, or under 5 if that zero is sharp. The strongest peak of energy loss can lie far higher."], "structure": {"cell": {"a": 8.709, "b": 4.485, "c": 9.741, "beta": 106.67}, "sites": [["Ba", "2e", 0.1162, 0.25, 0.2531], ["Ba", "2e", 0.3041, 0.25, 0.9438], ["Ba", "2e", 0.6385, 0.25, 0.3916], ["Pd", "2e", 0.6051, 0.25, 0.7942], ["Cu", "2e", 0.0348, 0.25, 0.5544]], "relaxed_in": "r²SCAN", "starting_structure": "a calculated one from the Alexandria database"}, "values": {"unscreened_plasma_energy_of_free_electrons_eV": 2.02, "least_unscreened_plasma_energy_over_polarisations_eV": 1.74, "polarisation_of_plasmon_and_onset": "in the direction in which the crystal conducts best", "lowest_plasmon_eV": 7.88, "interband_onset_eV": null, "reflectance_percent": {"450 nm": 38, "550 nm": 48, "633 nm": 52, "650 nm": 52}, "permittivity_at_633_nm": {"ε1": -3.6, "ε2": 11}, "dip_in_reflectance": {"wavelength_nm": 460, "reflectance_percent": 38}, "interband_ε2": {"0.5 eV": 53, "0.75 eV": 37, "1 eV": 28, "1.25 eV": 22, "1.5 eV": 17, "2 eV": 10, "3 eV": 7.8, "5 eV": 2.5}, "plasmonic_quality_−ε1/ε2_at_633_nm": 0.33, "colour_CIELAB": {"L*": 75, "a*": 0, "b*": 9, "C*": 9}, "sunlight_absorbed_by_an_opaque_piece_percent": 46, "daylight_through_a_10_nm_film_percent": 42, "width_of_hyperbolic_range_eV": 0.0, "absorption_of_a_small_sphere_in_water_um2_per_um3": {"400 to 700 nm": 29, "700 to 1350 nm": 7.7}, "mean_interband_ε2_from_800_to_2500_nm": 30}, "ground_state": {"method": "r²SCAN", "program": "dft", "energy_above_hull_meV_per_atom": 61, "magnetic_order": "none"}, "notes_on_the_results": {"notes": ["The free electrons' plasma energy is 2.02 eV (2.2 at 9° from c, 2.1 along b and 1.7 nearly perpendicular to the bc plane). The plasmon is given for light polarised in the direction in which the crystal conducts best. That polarisation's ε₁ first rises through zero at 2.67 eV, but with an ε₂ of 6.0 that is too damped to count as a plasmon. The lowest zero that is sharp, or has little loss, is the plasmon at 7.88 eV.", "For light polarised in the direction in which the crystal conducts best, the ε₂ of the transitions between bands is already over 1 at 0.3 eV, the lowest energy that is looked at, so no onset is given. A clear window, in which it stays under 1 just above the plasmon, is looked for only where the plasmon lies under 5 eV.", "At 633 nm, depending on the polarisation, the reflectance runs from 50 to 54%, a contrast of 4 points.", "The absorption of a small sphere of it in water has no strong, clear peak between 0.5 and 5 eV, but rises to 138 μm² per μm³ by 5 eV. The sphere's plasmon needs ε₁ near −3.5 and a small ε₂.", "From 0.3 eV, the lowest energy that is looked at, to 0.82 eV, ε₁ is negative for one polarisation and positive for another, and that is the widest of several such stretches. But to count as hyperbolic it has to be larger in size than ε₂ in both, and no such range is 0.05 eV wide. Within that stretch it comes nearest at 0.52 eV, where ε is −11 + 51i at 12° from c and 13 + 55i at 29° from a."]}, "run_times": {"this_property": ["r²SCAN single point with independent-particle optics (10 atoms, 160 k-points, 80-point k-mesh for the optics, 204 bands, k·p interpolation between the k-points): 75 s on 16 vCPUs (AMD EPYC)."]}}